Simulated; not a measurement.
{"material": "amorphous Hf₀.₈Pr₀.₂O₁.₆₃N₀.₁₈ on AlGaAs₂", "family": "amorphous insulators on silicon, germanium and other cubic channels", "design": {"channel": "AlGaAs2", "host": "Hf", "guest": "Pr", "share": 0.2, "nitrogen": 0.1}, "what": "one cell of amorphous Hf₀.₈Pr₀.₂O₁.₆₃N₀.₁₈", "formula": "Hf28Pr7N7O56", "method": "Quenched from the melt with the learned potential PET-MAD, which also gave the vibrations, and relaxed with its cell in r²SCAN (our DFT code). The gap with vibrations is from one snapshot, so its difference from the gap at rest is noisy. A gap is at Γ. It passes over one filled level for every 20 anions, and up to as many empty ones that are spread over fewer than ten atoms. The optical permittivity is from r²SCAN in VASP.", "check_against_measurements": {"summary": "This method failed its check, against internal photoemission from one group on 12 channels and photoemission from seven groups on silicon. Between channels, a change in the insulator's conduction edge over the channel's valence edge was 0.68 eV off (root mean square), where 0.5 was allowed and predicting no change gives 0.70. A change of insulator was 0.69 eV off for electrons, against 0.64, and 0.87 for holes, against 0.92. Without silica, both were about twice as far off as predicting no change. Against internal photoemission, the conduction edges of insulators other than silica lay 0.5 eV too low on silicon, on average, and 0.5 eV too high on germanium. Barriers for holes were 0.7 eV too high on average, and Al₂O₃'s and HfO₂'s on silicon 0.9 to 2.3 eV too high. Nine of the alloy channels weren't compared, SiGe among them. The channel's gap, which the barrier for electrons subtracts, is unchecked, as are the density, the permittivity and the bonds.", "properties": {}}, "known_limit": "Where our DFT code holds a lanthanide's 4f shell in the core, it uses pslibrary's PAW files with an added f projector. That projector was set by agreement with VASP, so a repeat in VASP isn't wholly independent.", "caveats": ["The learned potential treated Pr as La. DFT has Pr with its 4f shell in the core, so the edges leave out any 4f levels.", "By our own rule, a cell is partly crystallised if its cations' strongest Bragg peak is over half a perfect crystal's. Glassy ones have 0.15 to 0.4 of it, and some lie between.", "The hybrid's gaps of these glasses can miss those of real films by about 2 eV either way. Silica's is 9.9 eV against a measured 8.9 (Afanas'ev and Stesmans, 2000)."], "quench_ps": 14.1, "partly_crystallised": false, "density_g_cm3": 8.333, "optical_permittivity_zz": 4.309, "gap_ev": {"r2scan": 3.386, "hse06": 4.239, "dielectric_dependent_pbe0": 4.833, "dielectric_dependent_pbe0_with_vibrations": 4.806}, "cations": {"Hf": {"anions_around": 5.893, "median_bond_angstrom": 2.091}, "Pr": {"anions_around": 7.286, "median_bond_angstrom": 2.527}}, "largest_force_left_ev_angstrom": 0.037, "structure_from_learned_potential": {"lattice_angstrom": [[11.189, 0.0, 0.0], [0.0, 11.189, 0.0], [0.0, 0.0, 11.189]], "sites_fractional": [["N", 0.2996, 0.4799, 0.1282], ["Hf", 0.3866, 0.0494, 0.6243], ["Hf", 0.6985, 0.4531, 0.7513], ["Hf", 0.3083, 0.3213, 0.5425], ["O", 0.2001, 0.8046, 0.9761], ["O", 0.0042, 0.4521, 0.5339], ["O", 0.8144, 0.8248, 0.2745], ["Hf", 0.2204, 0.8785, 0.1405], ["Hf", 0.05, 0.1914, 0.2566], ["Pr", 0.8245, 0.9812, 0.4105], ["O", 0.7935, 0.3731, 0.4656], ["O", 0.3169, 0.3977, 0.3832], ["Hf", 0.1191, 0.0805, 0.5633], ["Hf", 0.5687, 0.6673, 0.9235], ["O", 0.6203, 0.2937, 0.6832], ["O", 0.4279, 0.4613, 0.5965], ["O", 0.2139, 0.4964, 0.8998], ["O", 0.3972, 0.3614, 0.8422], ["Hf", 0.6425, 0.2571, 0.5041], ["O", 0.6692, 0.3511, 0.914], ["Hf", 0.2703, 0.3525, 0.0002], ["Hf", 0.8473, 0.5533, 0.4707], ["O", 0.1511, 0.2387, 0.9149], ["O", 0.8837, 0.1891, 0.9071], ["N", 0.4537, 0.1827, 0.5121], ["Pr", 0.0337, 0.362, 0.8014], ["O", 0.9981, 0.1908, 0.6541], ["O", 0.7491, 0.8617, 0.5772], ["N", 0.252, 0.1647, 0.6711], ["Hf", 0.1033, 0.5884, 0.6099], ["O", 0.4582, 0.1997, 0.2498], ["O", 0.5713, 0.3888, 0.4092], ["Hf", 0.9449, 0.7237, 0.205], ["O", 0.7958, 0.1598, 0.5507], ["O", 0.3459, 0.9751, 0.2538], ["O", 0.2614, 0.9723, 0.5153], ["Hf", 0.6559, 0.9545, 0.9296], ["O", 0.6165, 0.1182, 0.0136], ["O", 0.9457, 0.7919, 0.848], ["N", 0.3834, 0.6728, 0.9005], ["O", 0.9591, 0.6022, 0.3282], ["Hf", 0.5553, 0.5508, 0.4868], ["O", 0.9849, 0.3363, 0.3174], ["O", 0.436, 0.0924, 0.7995], ["O", 0.4193, 0.8832, 0.7158], ["Hf", 0.266, 0.1164, 0.8574], ["O", 0.6537, 0.1113, 0.3755], ["O", 0.5774, 0.8259, 0.0302], ["Hf", 0.941, 0.6237, 0.927], ["O", 0.1861, 0.9634, 0.7992], ["O", 0.0546, 0.8757, 0.1906], ["Pr", 0.1547, 0.4762, 0.2971], ["O", 0.004, 0.9297, 0.5657], ["O", 0.185, 0.6348, 0.4547], ["O", 0.9905, 0.1081, 0.4107], ["O", 0.6603, 0.0873, 0.7949], ["O", 0.844, 0.3507, 0.718], ["O", 0.9196, 0.4487, 0.9709], ["Hf", 0.747, 0.4702, 0.0392], ["O", 0.0622, 0.6402, 0.07], ["O", 0.2405, 0.6814, 0.6956], ["N", 0.391, 0.2097, 0.9989], ["O", 0.8827, 0.9977, 0.7621], ["O", 0.7541, 0.5841, 0.8755], ["Hf", 0.3598, 0.5182, 0.7636], ["Hf", 0.5349, 0.2263, 0.8752], ["Hf", 0.2502, 0.6249, 0.0323], ["Pr", 0.4776, 0.4148, 0.2261], ["N", 0.1967, 0.2537, 0.1699], ["Hf", 0.9014, 0.8383, 0.673], ["Pr", 0.996, 0.9816, 0.9382], ["O", 0.7049, 0.6078, 0.3783], ["Hf", 0.5783, 0.8321, 0.6355], ["O", 0.8033, 0.9745, 0.0141], ["Hf", 0.3272, 0.1354, 0.1468], ["O", 0.7073, 0.5537, 0.6008], ["Hf", 0.9457, 0.2826, 0.4976], ["O", 0.7412, 0.3264, 0.1426], ["O", 0.1522, 0.2401, 0.4678], ["Hf", 0.4831, 0.0731, 0.371], ["N", 0.5914, 0.565, 0.0771], ["O", 0.227, 0.027, 0.0318], ["O", 0.4718, 0.6224, 0.3414], ["O", 0.5069, 0.9366, 0.4989], ["O", 0.4907, 0.7014, 0.5667], ["O", 0.0191, 0.5704, 0.7764], ["Pr", 0.3304, 0.7656, 0.4256], ["O", 0.927, 0.1246, 0.1518], ["O", 0.2798, 0.7235, 0.1974], ["O", 0.9389, 0.6793, 0.5775], ["Hf", 0.8129, 0.1634, 0.7347], ["Hf", 0.7864, 0.1781, 0.0547], ["Hf", 0.2857, 0.8055, 0.8103], ["O", 0.8266, 0.6486, 0.0929], ["O", 0.6423, 0.8126, 0.8054], ["O", 0.2103, 0.4395, 0.6573], ["O", 0.5419, 0.5471, 0.7853], ["Pr", 0.6316, 0.7188, 0.2158]]}, "structure_after_r2scan": {"lattice_angstrom": [[11.16, -0.143, 0.481], [-0.143, 11.233, -0.159], [0.481, -0.159, 11.117]], "sites_fractional": [["N", 0.3019, 0.4948, 0.1268], ["Hf", 0.3875, 0.047, 0.6037], ["Hf", 0.6985, 0.4482, 0.7403], ["Hf", 0.3095, 0.3234, 0.5426], ["O", 0.2404, 0.8262, 0.0084], ["O", 0.0098, 0.4635, 0.5256], ["O", 0.808, 0.8213, 0.2769], ["Hf", 0.2146, 0.8805, 0.1746], ["Hf", 0.062, 0.1814, 0.236], ["Pr", 0.84, 0.9814, 0.4047], ["O", 0.8005, 0.3792, 0.4686], ["O", 0.3271, 0.3998, 0.3875], ["Hf", 0.1176, 0.0773, 0.5488], ["Hf", 0.5697, 0.6641, 0.9182], ["O", 0.6225, 0.2914, 0.6716], ["O", 0.4309, 0.4592, 0.5977], ["O", 0.2076, 0.4942, 0.9117], ["O", 0.3861, 0.3538, 0.8433], ["Hf", 0.6532, 0.2584, 0.489], ["O", 0.6551, 0.3526, 0.9011], ["Hf", 0.2689, 0.3541, 0.0079], ["Hf", 0.8543, 0.558, 0.4718], ["O", 0.1406, 0.2406, 0.9314], ["O", 0.8592, 0.2019, 0.9033], ["N", 0.4591, 0.1796, 0.4921], ["Pr", 0.0261, 0.3559, 0.817], ["O", 0.9929, 0.1752, 0.6574], ["O", 0.7556, 0.8673, 0.5656], ["N", 0.2452, 0.1603, 0.6583], ["Hf", 0.1046, 0.5913, 0.621], ["O", 0.4723, 0.1981, 0.235], ["O", 0.582, 0.3885, 0.4021], ["Hf", 0.9375, 0.7129, 0.2058], ["O", 0.8035, 0.1602, 0.5394], ["O", 0.3629, 0.9734, 0.2484], ["O", 0.2577, 0.9599, 0.5109], ["Hf", 0.6816, 0.9524, 0.9109], ["O", 0.6151, 0.1108, 0.9967], ["O", 0.9417, 0.7938, 0.8557], ["N", 0.3807, 0.6725, 0.8913], ["O", 0.9752, 0.6029, 0.3276], ["Hf", 0.5652, 0.5515, 0.4807], ["O", 0.9907, 0.3192, 0.3245], ["O", 0.4309, 0.1132, 0.7651], ["O", 0.4224, 0.894, 0.7141], ["Hf", 0.2607, 0.1357, 0.8384], ["O", 0.6758, 0.1121, 0.3527], ["O", 0.5959, 0.8216, 0.0183], ["Hf", 0.9312, 0.628, 0.9263], ["O", 0.19, 0.9725, 0.8425], ["O", 0.0337, 0.8668, 0.1819], ["Pr", 0.1579, 0.47, 0.3128], ["O", 0.9953, 0.9367, 0.5794], ["O", 0.2006, 0.6219, 0.4662], ["O", 0.0316, 0.0803, 0.3845], ["O", 0.6489, 0.0786, 0.7763], ["O", 0.8526, 0.3467, 0.7035], ["O", 0.91, 0.449, 0.9765], ["Hf", 0.7313, 0.4627, 0.0296], ["O", 0.0565, 0.6555, 0.0525], ["O", 0.2203, 0.7067, 0.7069], ["N", 0.3777, 0.1915, 0.986], ["O", 0.846, 0.9864, 0.7899], ["O", 0.7524, 0.5804, 0.8694], ["Hf", 0.3602, 0.5111, 0.7695], ["Hf", 0.5351, 0.2138, 0.8657], ["Hf", 0.2452, 0.6296, 0.0359], ["Pr", 0.4771, 0.4167, 0.2264], ["N", 0.2189, 0.2741, 0.1836], ["Hf", 0.887, 0.8379, 0.6816], ["Pr", 0.002, 0.9713, 0.9867], ["O", 0.7201, 0.6071, 0.3738], ["Hf", 0.5809, 0.8374, 0.6269], ["O", 0.7959, 0.9832, 0.0344], ["Hf", 0.3312, 0.1385, 0.1504], ["O", 0.7047, 0.5596, 0.5997], ["Hf", 0.954, 0.293, 0.5081], ["O", 0.7061, 0.3255, 0.1374], ["O", 0.1457, 0.2554, 0.4815], ["Hf", 0.5034, 0.0715, 0.3481], ["N", 0.581, 0.565, 0.0712], ["O", 0.1683, 0.0482, 0.1243], ["O", 0.4847, 0.6212, 0.3391], ["O", 0.5131, 0.9354, 0.4828], ["O", 0.4944, 0.7017, 0.5682], ["O", 0.0122, 0.5573, 0.7817], ["Pr", 0.3384, 0.7606, 0.4288], ["O", 0.9301, 0.137, 0.1356], ["O", 0.2467, 0.7216, 0.2317], ["O", 0.9403, 0.6806, 0.5904], ["Hf", 0.8123, 0.1582, 0.729], ["Hf", 0.7747, 0.1733, 0.0618], ["Hf", 0.293, 0.8147, 0.82], ["O", 0.8169, 0.6409, 0.0975], ["O", 0.6526, 0.8042, 0.7856], ["O", 0.2069, 0.4417, 0.6658], ["O", 0.5411, 0.5337, 0.7879], ["Pr", 0.636, 0.7206, 0.2073]]}, "run_times": ["r²SCAN and HSE06 on the channel's crystal in our DFT code (8 atoms): 41 s on 16 vCPUs (AMD EPYC).", "melt, quench and vibrations of the glass with PET-MAD, 6 runs (98 atoms): 1,016 to 1,277 s each on 4 vCPUs (Intel Xeon).", "r²SCAN relaxation of the glass in our DFT code, 6 runs (98 atoms): 283 to 910 s each on 16 vCPUs (AMD EPYC, Intel Xeon).", "levels of the glass in our DFT code, once with HSE06 and twice with dielectric-dependent PBE0, 6 runs (98 atoms): 601 to 1,090 s each on 16 vCPUs (Intel Xeon).", "melt and quench of the insulator on the channel with PET-MAD, 10 runs (226 atoms): 621 to 1,468 s each on 16 vCPUs (AMD EPYC, Intel Xeon).", "r²SCAN relaxation of the stack in our DFT code, 10 runs (226 atoms): 269 to 1,190 s each on 16 vCPUs (AMD EPYC, Intel Xeon)."]}